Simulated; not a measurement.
{"formula": "SrSnV2O8", "space_group": "C2/c", "property": "point defect", "of": {"defect": "Li on Sr's site"}, "method": {"name": "HSE06 supercell at one k-point, with the atoms held where r²SCAN left them after a search in PBEsol, and corrected for its size", "program": "VASP 6.6.1, with our DFT code for the band gap and the permittivities, and pydefect 0.10.1 for the correction", "known_error": "Only two deep acceptors' levels were checked, which were 0.06 and 0.13 eV deeper than measured; it binds localised holes less deeply than our study in r²SCAN, by up to 2 eV in the widest gaps."}, "notes": ["Charges from +1 to −1 were calculated, in a supercell of 96 atoms whose images lie 10.3 Å apart. There, at one mean-value k-point, away from Γ, VASP relaxed nine defect structures with PBEsol, and then, with r²SCAN, the best at each charge that the defect held. A relaxation stops, often at its first step in the second functional, once it is predicted to gain under 4 meV more in the first or 8 meV in the second, and that gain is counted. One that runs out of steps may have up to 50 meV left. The size correction (after Kumagai and Oba) uses a static permittivity of 7.3 to 10.4 by axis.", "VASP then ran HSE06 on four of the defect's structures and on the perfect cell, with the atoms held. Those are the states that were stable in r²SCAN or might become so, and the hybrid hasn't tested any other charge. The valence-band top is the perfect cell's highest level, moved by r²SCAN's step from its k-point to the true top, and the gap of 4.9 eV is HSE06's by our DFT code. These values leave out spin–orbit coupling, which hardly changes the ground state's gap.", "The remaining notes are on the crystal's structure and ground state.", "In our tests on thirteen oxides of pentavalent V, the gap in r²SCAN was from 13% narrower than the measured one to 30% wider, and more often wider."], "caution": "Some of these results are doubtful; see the notes after them.", "values": {"stable_charges": null, "transition_levels": null}, "structure": {"cell": {"a": 16.718, "b": 5.669, "c": 8.583, "beta": 118.91}, "sites": [["Sr", "4e", 0, 0.6724, 0.25], ["Sn", "4c", 0.25, 0.25, 0], ["V", "8f", 0.1404, 0.2327, 0.2611], ["O", "8f", 0.0396, 0.2804, 0.087], ["O", "8f", 0.1375, 0.0408, 0.8557], ["O", "8f", 0.1589, 0.4722, 0.4033], ["O", "8f", 0.2254, 0.2254, 0.2083]], "relaxed_in": "r²SCAN", "starting_structure": "a guess, made by putting other elements into another crystal's structure, and relaxing or resizing it with learned potentials"}, "ground_state": {"method": "r²SCAN", "program": "our DFT code", "energy_above_hull_meV_per_atom": 0, "magnetic_order": "none"}, "notes_on_the_results": {"notes": ["Its levels in HSE06 aren't settled, since not every run finished soundly.", "Counting from the valence-band top, the study from r²SCAN's energies, in the same gap, has (+1/0) unsettled at 0.48 eV; (0/−1) at 1.23 eV. That study's energy at a charge of 0 isn't plain r²SCAN's, whose self-interaction tends to spread a carrier. The trapped hole's energy is taken from its orbital, as calculated in the same structure without that carrier. Not all of that study's levels are settled.", "These further numbers aren't settled. By HSE06's own states, at +1, 0 and −1, (+1/0) lies 0.57 eV above the valence-band top, and (0/−1) lies 0.88 eV above the valence-band top."]}, "run_times": {"this_property": ["Our DFT code, HSE06 single point with band energies (24 atoms, 16 k-points, bands at 2 k-points): 61 s on 16 vCPUs (Intel Xeon).", "Our DFT code, r²SCAN single point with band energies (24 atoms, 60 k-points, bands at 4 k-points): 9 s on 16 vCPUs (Intel Xeon).", "Our DFT code, r²SCAN DFPT Γ-point phonons, permittivity and Born charges with their ground state (24 atoms, 24 k-points, further k-points of its own for the field's response): 54 s on 16 vCPUs (Intel Xeon).", "pydefect, finite-size charge corrections, 21 runs: 2 to 6 s each on 4 vCPUs, summing to 68 s.", "Its runs, timed or not, include those on the perfect crystal, and the semilocal search for the defect's structures."]}}